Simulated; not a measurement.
{"formula": "Pt2SeS", "space_group": "P-4m2", "property": "lattice thermal conductivity", "of": {"temperature_K": 600}, "method": {"name": "the phonons' Boltzmann equation with three-phonon, four-phonon and isotope scattering, and wave-like tunnelling between branches, on forces from r²SCAN", "program": "The DFT code, phono3py 4.13 and FourPhonon 1.3, with our own scripts for the force constants", "known_error": "In our test of r²SCAN near 300 K on 44 crystals that are bonded in three dimensions, it lay typically 13% above single crystals' measured values and 50% above polycrystals', and one in ten was off by a factor of 2."}, "notes": ["Se and S are ordered here on sites with like surroundings, over which a real sample may mix them at random. The conductivity is the ordered model's. Scattering by disorder is left out, so the disordered alloy's may be several times lower, above all where it mixes unlike masses.", "The conductivity is a mean over directions, for the perfect lattice as it is at 0 K, whether or not that survives to this temperature.", "The force constants were fitted to the forces in 128 randomly displaced supercells, with Born charges found by perturbation theory with r²SCAN.", "The strongest bonds set the cubic forces' share, which says little of a loosely held atom.", "The carriers' medians are weighted by the heat that each mode carries, and that of the free path needn't be the product of the other two. These medians follow whichever modes still carry the heat, so more scattering can raise them.", "Branches are counted from the lowest at each wavevector.", "The phonons' mesh has 3,971 wavevectors, and a listed mode's share of the heat is that of all its equivalent wavevectors together. The modes nearest Γ also stand for the longer waves that the mesh misses, so their shares, and those of the lowest frequencies, depend on the mesh. The four-phonon rates are sampled at random, so the lifetime and share of a mode that is scattered mostly that way can be far off.", "The grains' walls are taken to scatter every phonon. The values by axis within one grain include tunnelling.", "Wavevectors q are in the reciprocal axes of the conventional cell.", "The values leave out spin–orbit coupling."], "caution": "Some of these results are doubtful; see the notes after them.", "structure": {"cell": {"a": 3.58, "c": 6.277}, "sites": [["Pt", "2g", 0, 0.5, 0.26], ["Se", "1a", 0, 0, 0], ["S", "1d", 0, 0, 0.5]], "relaxed_in": "r²SCAN", "starting_structure": "a calculated one, made by putting other elements into a structure from the Materials Project or the Crystallography Open Database and relaxing it with the learned potential PET-OMat"}, "values": {"conductivity_W_per_m_K": 22, "conductivity_by_axis_W_per_m_K": {"a": 23, "b": 23, "c": 20}, "isotopically_pure_conductivity_W_per_m_K": 22, "conductivity_in_100_nm_grains_W_per_m_K": 11, "conductivity_by_axis_within_one_100_nm_grain_W_per_m_K": {"a": 11, "b": 11, "c": 9.7}, "frequency_below_which_heat_is_carried_in_100_nm_grains_cm-1": {"50%": 64, "90%": 118}, "percent_of_heat_by_the_lowest_three_branches_in_100_nm_grains": 83, "lattice_thermal_diffusivity_mm2_per_s": 11, "isochoric_heat_capacity_MJ_per_m3_K": 2.01, "heat_carriers": {"median_free_path_nm": 100, "median_speed_km_per_s": 2.4, "median_lifetime_ps": 37, "percent_of_heat_capacity_that_carries_half_the_heat": 2.6}, "frequency_below_which_heat_is_carried_cm-1": {"50%": 49, "90%": 101}, "percent_of_heat_by_frequency_cm-1": {"0 to 20": 9, "20 to 40": 28, "40 to 60": 26, "60 to 80": 16, "80 to 100": 11, "100 to 120": 6, "over 120": 5}, "percent_of_heat_by_branch": {"1": 32, "2": 35, "3": 24, "4": 3, "5": 4, "6": 1, "7 to 12": 1}, "modes_that_carry_the_most_heat": [{"branch": 3, "at": "q = (1/19, 0, 0)", "equivalent_wavevectors": 4, "frequency_cm-1": 21, "speed_km_per_s": 4.1, "lifetime_ps": 340, "percent_of_heat": 2.6}, {"branch": 3, "at": "q = (1/19, 0, 1/11)", "equivalent_wavevectors": 8, "frequency_cm-1": 31, "speed_km_per_s": 4.6, "lifetime_ps": 140, "percent_of_heat": 2.4}, {"branch": 2, "at": "q = (1/19, 0, 1/11)", "equivalent_wavevectors": 8, "frequency_cm-1": 16, "speed_km_per_s": 2.4, "lifetime_ps": 340, "percent_of_heat": 1.5}, {"branch": 3, "at": "q = (1/19, 1/19, 1/11)", "equivalent_wavevectors": 8, "frequency_cm-1": 34, "speed_km_per_s": 4.4, "lifetime_ps": 110, "percent_of_heat": 1.5}, {"branch": 3, "at": "q = (0, 0, 1/11)", "equivalent_wavevectors": 2, "frequency_cm-1": 26, "speed_km_per_s": 5.2, "lifetime_ps": 240, "percent_of_heat": 1.4}, {"branch": 2, "at": "q = (2/19, 1/19, 0)", "equivalent_wavevectors": 8, "frequency_cm-1": 22, "speed_km_per_s": 3.3, "lifetime_ps": 170, "percent_of_heat": 1.1}, {"branch": 2, "at": "q = (1/19, 0, 0)", "equivalent_wavevectors": 4, "frequency_cm-1": 8, "speed_km_per_s": 1.7, "lifetime_ps": 770, "percent_of_heat": 1.0}, {"branch": 3, "at": "q = (1/19, 1/19, 0)", "equivalent_wavevectors": 4, "frequency_cm-1": 24, "speed_km_per_s": 3.5, "lifetime_ps": 220, "percent_of_heat": 1.0}], "heat_capacity_weighted_anharmonic_linewidth_percent_of_frequency": 0.76, "cubic_forces_at_classical_thermal_displacements_percent_of_harmonic": 19, "four_phonon_percent_of_heat_carrying_phonons_scattering": 16, "tunnelling_percent_of_conductivity": 0}, "ground_state": {"method": "r²SCAN", "program": "dft", "energy_above_hull_meV_per_atom": 23, "magnetic_order": "none"}, "notes_on_the_results": {"notes": ["The conductivity would be 22% higher without four-phonon scattering, and 3% lower in the relaxation-time approximation.", "Our own correction for the longest sound waves, which phono3py's mesh samples poorly, gives 6% of the conductivity.", "By the fitted force constants, the lowest optical mode at Γ is 99 cm⁻¹, moving the atoms mostly perpendicular to c, with 96% of its kinetic energy on Pt; and the lowest mode of the waves that double the cell, at Z, is 29 cm⁻¹, moving the atoms mostly perpendicular to c, with 68% of its kinetic energy on Pt and 23% on Se. Under 40 cm⁻¹ the fit can be off by tens of cm⁻¹, and can hide a weak instability. A mode can be low because its atoms are heavy, so these shares needn't show which atom is held most loosely.", "A separate calculation of its harmonic spectrum, by frozen waves, found no imaginary mode at its own wavevectors.", "The remaining notes are on the crystal's structure and ground state.", "At its size, the gap in r²SCAN is typically 20 to 40% too narrow, by our tests, and can be under half the real one."]}, "run_times": {"this_property": ["Drawing of randomly displaced supercells: 1 s on 4 vCPUs (AMD EPYC).", "r²SCAN single point, 122 runs: from 10 s (16 atoms, 18 k-points) to 40 s (32 atoms, 12 k-points) on 4 vCPUs (AMD EPYC), summing to 42 min.", "r²SCAN single point, 10 runs: from 11 s (32 atoms, 16 k-points) to 24 s (32 atoms, 3×3×3 k-mesh) on 16 vCPUs (AMD EPYC), summing to 2.8 min.", "r²SCAN DFPT permittivity and Born charges with their ground state (4 atoms, 486 k-points, 1,152-point k-mesh for the density and further k-points of its own for the field's response): 63 s on 4 vCPUs (AMD EPYC 9R45).", "phono3py and FourPhonon, phonon Boltzmann transport with three-phonon scattering and randomly sampled four-phonon processes, after a fit of force constants to given forces (4 atoms, 3,971 three-phonon q-points): 3.4 min on 16 vCPUs (AMD EPYC).", "Together these used 4.5 vCPU-hours."]}}